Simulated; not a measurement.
{"formula": "Sr2Ca(PO4)2", "space_group": "R-3m", "property": "infrared spectrum", "method": {"name": "r²SCAN, from the harmonic vibrations at Γ and the Born charges", "program": "dft", "known_error": "In our tests of r²SCAN on 200 measured infrared and Raman lines of 41 crystals, half of the frequencies were within 1.6% and nine in ten within 7%, soft ones worst, but no intensity was compared with a measurement."}, "notes": ["By symmetry, the optical modes are 5A1g + 6Eg, seen in Raman spectra alone; 5A2u + 6Eu, seen in infrared spectra alone; and A1u + A2g, seen in neither.", "Only a few kinds of bond are examined in naming a mode's motion, so it may also stretch others.", "The lines are at their harmonic, transverse frequencies, and a negative one is imaginary. Stability away from Γ wasn't calculated. Intensities are areas, averaged over directions and for a mole of the formula as it's written. A relative one has the largest as 100, and is null where symmetry forbids the line. Brackets give the direction of the field that is absorbed. Only the main shares of the kinetic energy are given.", "The remaining notes are on the crystal's structure and ground state.", "The gap in r²SCAN is typically 20 to 30% too narrow, by our tests."], "caution": "Some of these results are doubtful; see the notes after them.", "values": {"infrared_active_lines": 11, "strongest_line_cm-1": 1000, "its_intensity_km_per_mol": 3322, "total_intensity_km_per_mol": 8257, "highest_polar_longitudinal_frequency_cm-1": 1197, "lines": [{"frequency_cm-1": -15, "symmetry": "Eu (⊥ c)", "relative_intensity": 15, "raman_active": false, "kinetic_energy": "Ca 52%, O 47%"}, {"frequency_cm-1": 135, "symmetry": "Eu (⊥ c)", "relative_intensity": 16, "raman_active": false, "kinetic_energy": "Sr 56%, O 26%"}, {"frequency_cm-1": 144, "symmetry": "Eg", "relative_intensity": null, "raman_active": true, "kinetic_energy": "Sr 96%"}, {"frequency_cm-1": 150, "symmetry": "A2g", "relative_intensity": null, "raman_active": false, "kinetic_energy": "O 100%", "motion": "turns PO₄ groups"}, {"frequency_cm-1": 153, "symmetry": "A1g", "relative_intensity": null, "raman_active": true, "kinetic_energy": "Sr 88%"}, {"frequency_cm-1": 173, "symmetry": "A1u", "relative_intensity": null, "raman_active": false, "kinetic_energy": "O 100%", "motion": "turns PO₄ groups"}, {"frequency_cm-1": 175, "symmetry": "Eg", "relative_intensity": null, "raman_active": true, "kinetic_energy": "O 70%, P 26%", "motion": "shifts PO₄ groups"}, {"frequency_cm-1": 181, "symmetry": "Eg", "relative_intensity": null, "raman_active": true, "kinetic_energy": "O 95%", "motion": "turns PO₄ groups"}, {"frequency_cm-1": 212, "symmetry": "Eu (⊥ c)", "relative_intensity": 16, "raman_active": false, "kinetic_energy": "O 69%, Ca 28%", "motion": "turns PO₄ groups"}, {"frequency_cm-1": 215, "symmetry": "A2u (∥ c)", "relative_intensity": 18, "raman_active": false, "kinetic_energy": "Ca 41%, O 29%"}, {"frequency_cm-1": 232, "symmetry": "A2u (∥ c)", "relative_intensity": 3, "raman_active": false, "kinetic_energy": "Ca 49%, Sr 42%"}, {"frequency_cm-1": 250, "symmetry": "A1g", "relative_intensity": null, "raman_active": true, "kinetic_energy": "O 57%, P 32%", "motion": "shifts PO₄ groups"}, {"frequency_cm-1": 403, "symmetry": "Eg", "relative_intensity": null, "raman_active": true, "kinetic_energy": "O 100%", "motion": "bends PO₄ groups"}, {"frequency_cm-1": 437, "symmetry": "Eu (⊥ c)", "relative_intensity": 0, "raman_active": false, "kinetic_energy": "O 99%", "motion": "bends PO₄ groups"}, {"frequency_cm-1": 553, "symmetry": "Eu (⊥ c)", "relative_intensity": 14, "raman_active": false, "kinetic_energy": "O 72%, P 28%", "motion": "bends PO₄ groups"}, {"frequency_cm-1": 557, "symmetry": "A2u (∥ c)", "relative_intensity": 10, "raman_active": false, "kinetic_energy": "O 70%, P 29%", "motion": "bends PO₄ groups"}, {"frequency_cm-1": 565, "symmetry": "Eg", "relative_intensity": null, "raman_active": true, "kinetic_energy": "O 75%, P 25%", "motion": "bends PO₄ groups"}, {"frequency_cm-1": 618, "symmetry": "A1g", "relative_intensity": null, "raman_active": true, "kinetic_energy": "O 81%, P 19%", "motion": "bends PO₄ groups"}, {"frequency_cm-1": 949, "symmetry": "A2u (∥ c)", "relative_intensity": 5, "raman_active": false, "kinetic_energy": "O 96%", "motion": "stretches P–O symmetrically"}, {"frequency_cm-1": 960, "symmetry": "A1g", "relative_intensity": null, "raman_active": true, "kinetic_energy": "O 98%", "motion": "stretches P–O symmetrically"}, {"frequency_cm-1": 992, "symmetry": "Eg", "relative_intensity": null, "raman_active": true, "kinetic_energy": "O 56%, P 44%", "motion": "stretches P–O antisymmetrically"}, {"frequency_cm-1": 1000, "symmetry": "Eu (⊥ c)", "relative_intensity": 100, "raman_active": false, "kinetic_energy": "O 55%, P 45%", "motion": "stretches P–O antisymmetrically"}, {"frequency_cm-1": 1101, "symmetry": "A1g", "relative_intensity": null, "raman_active": true, "kinetic_energy": "O 58%, P 42%", "motion": "stretches P–O antisymmetrically"}, {"frequency_cm-1": 1108, "symmetry": "A2u (∥ c)", "relative_intensity": 53, "raman_active": false, "kinetic_energy": "O 64%, P 36%", "motion": "stretches P–O antisymmetrically"}]}, "structure": {"cell": {"a": 5.348, "c": 19.52}, "sites": [["Sr", "6c", 0, 0, 0.2049], ["Ca", "3a", 0, 0, 0], ["P", "6c", 0, 0, 0.4037], ["O", "6c", 0, 0, 0.3258], ["O", "18h", 0.1576, 0.8424, 0.5696]], "relaxed_in": "r²SCAN", "starting_structure": "a calculated one, made by putting other elements into a structure from the Materials Project or the Crystallography Open Database and relaxing it with the learned potential PET-OMat"}, "ground_state": {"method": "r²SCAN", "program": "dft", "energy_above_hull_meV_per_atom": 14, "magnetic_order": "none"}, "notes_on_the_results": {"notes": ["The Born charges, as means over directions and each element's atoms, are 2.64 for Sr, 2.53 for Ca, 3.35 for P and −1.81 for O. A line's dipole needn't follow from the mean Born charges, since their principal values run from −2.70 to −1.31 for O.", "The lowest vibration at Γ, at 15i cm⁻¹, is too near zero to tell whether the crystal would distort."]}, "run_times": {"this_property": ["r²SCAN DFPT Γ-point phonons, permittivity and Born charges with their ground state (13 atoms, 108 k-points, further k-points of its own for the field's response): 86 s on 4 vCPUs (Intel Xeon Platinum 8488C)."]}}